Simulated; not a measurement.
{"formula": "Ca11(CN2)2N6", "space_group": "P4_2/mnm", "property": "elastic stiffness", "method": {"name": "r²SCAN, from the stresses under strains of about 1% with the atoms relaxed, at 0 K", "program": "dft", "known_error": "In our tests of r²SCAN on semiconductors and insulators without moments, the bulk modulus was typically 6% from the measured one (167 crystals), and the shear modulus 4%, mostly too high (57)."}, "notes": ["The constants are the independent ones, in Voigt's notation, with x along a and y in the plane of a and b.", "The first three moduli are a polycrystal's, as Hill's means of Reuss's and Voigt's bounds, and they give the sound speeds and the Debye temperature. The hydrostatic bulk modulus is a single crystal's, in the limit of zero pressure. The minimum conductivity is Cahill's estimate of what vibrations alone would carry in the same solid fully disordered, at high temperature, and isn't the crystal's.", "An elastically stable crystal can still have unstable vibrations.", "The remaining notes are on the crystal's structure and ground state.", "The gap in r²SCAN is typically 20 to 30% too narrow, by our tests."], "values": {"bulk_modulus_GPa": 75.6, "shear_modulus_GPa": 31.6, "young_modulus_GPa": 83.3, "poisson_ratio": 0.32, "elastically_stable": true, "elastic_constants_GPa": {"C11": 111, "C12": 63.6, "C13": 44.1, "C33": 157, "C44": 22.7, "C66": 48.2}, "density_g_per_cm3": 2.68, "hydrostatic_bulk_modulus_GPa": 75.4, "bulk_modulus_bounds_GPa": [75.4, 75.9], "shear_modulus_bounds_GPa": [29.3, 33.9], "universal_anisotropy_index": 0.78, "bulk_over_shear_modulus": 2.39, "young_moduli_along_x_y_z_GPa": [72.0, 72.0, 135], "linear_compressibilities_along_x_y_z_per_TPa": [4.8, 4.8, 3.66], "longitudinal_sound_speed_km_per_s": 6.63, "transverse_sound_speed_km_per_s": 3.44, "mean_sound_speed_km_per_s": 3.85, "debye_temperature_K": 452, "minimum_lattice_thermal_conductivity_W_per_m_K": 1.2}, "structure": {"cell": {"a": 14.449, "c": 3.594}, "sites": [["Ca", "2a", 0, 0, 0], ["Ca", "4f", 0.1671, 0.1671, 0], ["Ca", "8i", 0.1188, 0.6072, 0], ["Ca", "8i", 0.2953, 0.4801, 0], ["C", "4g", 0.1838, 0.8162, 0], ["N", "4g", 0.1234, 0.8766, 0], ["N", "4g", 0.2438, 0.7562, 0], ["N", "4g", 0.4103, 0.5897, 0], ["N", "8i", 0.0283, 0.3109, 0]], "relaxed_in": "r²SCAN", "starting_structure": "a calculated one from the Materials Project"}, "ground_state": {"method": "r²SCAN", "program": "dft", "energy_above_hull_meV_per_atom": 3, "magnetic_order": "none"}, "run_times": {"this_property": ["r²SCAN relaxation in a fixed cell for the elastic constants, 5 runs (46 atoms, 24 k-points): from 28 s (3 steps) to 49 s (5 steps) on 16 vCPUs (AMD EPYC), summing to 3.5 min."]}}